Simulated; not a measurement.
{"material": "amorphous SiO₂/largely crystalline HfO₂ with an oxide layer of Sn, at 10.9×10¹⁴ cations/cm²", "family": "thinner and thicker dipole layers between amorphous silica and largely crystalline hafnia", "design": {"dopant": "Sn", "codopant": null, "share": 50, "cations": 12}, "added_cations_1e14_per_cm2": {"Sn": 10.88}, "method": "Learned potentials made this structure. NEP89 quenched the two films, and PET-MAD relaxed them, and then, with every mass set to 25 u, melted the middle of the stack at 5000 K, held it at 3200 K for 4.5 ps, cooled it to 1400 K in 9 ps and then to 100 K, and relaxed it. r²SCAN at 500 eV (PAW, Γ point, dipole correction) then relaxed it for up to 12 steps, towards 0.12 eV/Å. Atoms tagged 0 stayed where the potentials put them, and those tagged 2 moved as one body. The undoped stacks' and crystalline oxides' values were calculated beforehand in the DFT code, with the same PAW files. A threshold shift is the vacuum step of a blank, which is the same stack with a layer of HfO₂, less this stack's. The blank's layer has as many cations as this one. What HSE06 adds to the blank is taken from a blank with eight. No cell was tested for whether bonds still join the silica to the hafnia.", "check_against_measurements": "At this dose the method failed its check. With La, Al and Y, mean shifts from the blank were 0.37 V off, where predicting no shift gives 0.29, though the three came out in the measured order. From the stack with no layer, which wasn't the check's zero, they were 0.20 V off. The measured values were interpolated or scaled from other doses, and the other elements and quantities are unchecked at this one. No measured shift was compared for Sn.", "limits": "There is no silicon channel, gate metal or fixed charge, and the layer was put at the interface by hand. The potentials have no explicit long-range electrostatics. PET-MAD's energies favour large dipoles more than r²SCAN's do, so it probably exaggerates differences between layers. The slab's free faces can set its gap. The melt's height is fixed by an assumed volume for each oxide, which the added thickness mostly repeats.", "note": "This is one small glass. Its step scatters from glass to glass by 0.6 to 1.2 V, depending on the layer, so only the mean of many is a prediction. A state's shares are as the DFT code divides it among the atoms, and another division would give other shares.", "zero_of_the_shifts": "The blank only adds HfO₂ to HfO₂, which should shift nothing, yet its vacuum step lies 0.41 ± 0.05 V from that of the stack with no layer, for an unknown cause. So the zero of these shifts is unsure by about that much, and those from the blank were mostly more negative than the measured ones.", "threshold_shift_of_all_cells_V": {"mean": 0.073, "standard_error": 0.07, "cells": 122, "mean_from_the_stack_with_no_layer": 0.473}, "r2SCAN": {"vacuum_step_hafnia_less_silica_eV": -1.874, "slab_gap_eV": 1.497, "highest_filled_state_shares": {"O": 0.54, "Si": 0.01, "Hf": 0.01, "Sn": 0.44}, "lowest_empty_state_shares": {"O": 0.58, "Si": 0.01, "Hf": 0.03, "Sn": 0.39}, "threshold_shift_V": 0.763, "largest_force_left_eV_per_angstrom": 0.114, "dopants": {"Sn": {"effective_coordination_number": 5.19, "oxygen_bond_angstrom": 2.065, "share_of_its_oxygens_on_Si": 0.18, "share_of_its_oxygens_on_Hf": 0.45}}, "Si_O_Si_bridges": 44, "oxygens_on_one_Si": 8, "O_O_bonds": 1}, "structure_from_the_learned_potentials": {"cell_angstrom": [10.5, 10.5, 31.0], "elements": "O O O Si O Si Si Si O O O O O O Si O Si Si O O O O O O Si O Si O O Si Si Si O Si O O O Si Si O O O O O O O O Si O O O Si O Si O O O O O O Si O Si O Si O Si O Si O Si O O O O O O O Hf O O O O O O Hf Hf Hf O Hf O Hf O O Hf O O O O O O O O O O Hf O O Hf O O O O Hf O Hf Hf O O O O Hf O Hf O O Hf O O O Hf Hf O O Hf Hf Hf Hf O Hf Hf O O Hf O O Sn O O O Sn O Sn O O O Sn O O O O O O O Sn Sn O O O O O Sn Sn O O Sn Sn Sn O Sn", "tags": "101000111111111001111000110001010101111100111011101011100000001001110000112112112122122211111222121211211222112211112222212112211111212222212221111111111111111111111111111111111111", "positions_angstrom": [[5.624, 7.683, 11.522], [4.009, 0.845, 5.885], [1.345, 2.708, 12.563], [4.506, 9.771, 6.0], [3.148, 3.468, 6.352], [2.521, 4.906, 6.948], [3.411, 5.023, 9.918], [9.245, 2.944, 9.338], [5.76, 8.211, 14.532], [9.05, 6.438, 12.482], [7.694, 1.177, 12.225], [10.088, 5.922, 16.408], [2.466, 5.976, 10.847], [8.957, 9.159, 12.705], [4.708, 9.37, 14.134], [4.399, 2.02, 8.245], [7.486, 9.611, 6.191], [4.249, 2.199, 9.926], [3.228, 8.665, 14.057], [3.449, 1.01, 10.802], [2.172, 1.251, 15.378], [7.993, 0.663, 6.05], [10.472, 0.589, 6.434], [8.596, 8.468, 5.777], [6.296, 6.758, 14.87], [7.301, 5.939, 10.775], [9.773, 7.464, 6.333], [3.448, 8.718, 5.288], [9.188, 4.302, 8.462], [0.859, 1.823, 11.296], [3.411, 1.947, 6.947], [7.668, 5.518, 12.304], [0.634, 7.739, 5.443], [9.008, 0.31, 12.748], [2.069, 1.305, 7.605], [2.028, 0.969, 10.464], [0.829, 7.733, 12.153], [9.681, 7.88, 11.958], [2.039, 7.547, 11.031], [7.98, 2.968, 10.265], [2.666, 6.396, 6.24], [0.243, 10.16, 8.83], [9.462, 8.256, 10.381], [3.242, 3.45, 10.219], [9.278, 0.735, 14.283], [9.349, 5.873, 6.26], [5.527, 9.753, 9.984], [4.81, 9.075, 11.3], [1.44, 7.947, 9.61], [8.902, 1.745, 8.328], [5.61, 2.34, 10.857], [9.834, 4.478, 6.973], [4.92, 5.356, 10.345], [7.112, 2.55, 11.516], [0.118, 2.757, 10.182], [1.863, 9.152, 7.129], [10.144, 7.732, 7.909], [6.03, 9.548, 5.418], [9.42, 3.087, 6.168], [0.948, 4.583, 7.122], [9.185, 1.55, 6.728], [3.348, 5.159, 8.306], [5.9, 6.615, 10.34], [7.209, 9.273, 7.754], [2.166, 7.961, 6.014], [7.439, 3.883, 12.476], [0.03, 8.58, 9.198], [2.812, 4.342, 14.739], [1.078, 0.036, 7.49], [4.611, 9.432, 7.597], [5.838, 8.989, 8.552], [5.655, 7.423, 8.94], [10.22, 4.342, 18.434], [3.453, 6.171, 20.024], [1.649, 4.377, 25.659], [0.631, 2.516, 20.228], [8.364, 0.873, 21.897], [4.088, 0.868, 25.709], [9.784, 0.947, 20.427], [0.341, 7.943, 18.106], [1.684, 2.63, 23.702], [8.797, 5.995, 20.216], [1.648, 0.877, 25.656], [6.901, 7.871, 25.66], [8.278, 10.0, 19.748], [5.526, 4.371, 24.186], [0.278, 4.373, 24.184], [8.194, 6.12, 25.284], [0.604, 4.412, 22.027], [7.196, 2.624, 21.589], [5.676, 9.67, 20.11], [2.027, 6.136, 21.624], [8.173, 2.255, 16.903], [4.091, 4.37, 25.71], [5.526, 0.869, 24.187], [9.339, 0.872, 25.712], [0.07, 0.558, 17.84], [1.686, 9.621, 23.702], [5.813, 0.762, 18.011], [9.342, 4.372, 25.709], [0.57, 0.797, 22.074], [0.511, 7.814, 21.916], [9.657, 2.624, 23.894], [2.472, 6.585, 16.54], [8.314, 8.034, 21.561], [8.192, 9.619, 25.285], [9.662, 9.625, 23.896], [4.409, 2.619, 23.896], [7.121, 9.722, 21.609], [3.104, 4.429, 21.853], [6.936, 6.122, 23.7], [9.66, 6.122, 23.89], [3.143, 7.88, 21.929], [4.546, 4.47, 20.325], [5.818, 7.87, 22.008], [9.831, 4.23, 20.453], [8.191, 2.622, 25.286], [4.411, 9.618, 23.894], [6.937, 9.616, 23.703], [6.901, 4.374, 25.656], [1.65, 7.87, 25.653], [4.518, 1.015, 20.023], [1.687, 6.118, 23.697], [9.784, 7.755, 20.157], [0.78, 6.15, 19.953], [4.411, 6.119, 23.893], [0.275, 0.875, 24.186], [5.776, 0.995, 21.907], [3.073, 0.698, 21.451], [5.815, 4.378, 21.937], [1.898, 9.522, 21.625], [2.048, 2.596, 21.609], [9.342, 7.87, 25.706], [7.458, 4.568, 17.494], [0.278, 7.871, 24.181], [5.529, 7.869, 24.186], [2.942, 6.119, 25.282], [2.941, 2.621, 25.285], [4.091, 7.869, 25.71], [7.306, 6.135, 21.629], [2.942, 9.618, 25.284], [6.934, 2.62, 23.703], [6.898, 0.87, 25.656], [4.542, 7.86, 20.349], [10.277, 0.727, 11.822], [3.504, 2.766, 20.135], [1.114, 5.844, 17.932], [4.934, 0.032, 15.222], [8.601, 2.599, 20.026], [0.096, 8.645, 15.343], [9.482, 0.839, 16.192], [5.469, 8.052, 18.142], [6.443, 6.299, 17.879], [2.698, 9.475, 16.741], [0.445, 9.686, 20.095], [7.523, 6.914, 15.963], [9.267, 4.057, 16.764], [3.131, 0.818, 18.427], [2.329, 4.294, 17.792], [8.27, 9.711, 16.673], [6.056, 6.207, 20.003], [2.923, 9.055, 19.756], [8.325, 4.304, 21.917], [10.36, 2.853, 15.594], [3.739, 4.689, 16.472], [3.758, 0.882, 16.514], [8.129, 7.654, 18.369], [5.052, 4.696, 18.178], [4.711, 2.745, 16.493], [3.268, 8.572, 11.222], [5.291, 5.908, 15.872], [6.935, 9.522, 18.268], [1.611, 9.813, 18.364], [5.02, 9.939, 12.651], [6.723, 5.988, 13.546], [1.996, 8.16, 15.444], [6.329, 2.81, 17.757], [9.255, 7.839, 16.603], [5.962, 2.702, 19.804], [1.589, 2.861, 14.481]]}, "structure_after_r2SCAN": {"cell_angstrom": [10.5, 10.5, 31.0], "elements": "O O O Si O Si Si Si O O O O O O Si O Si Si O O O O O O Si O Si O O Si Si Si O Si O O O Si Si O O O O O O O O Si O O O Si O Si O O O O O O Si O Si O Si O Si O Si O Si O O O O O O O Hf O O O O O O Hf Hf Hf O Hf O Hf O O Hf O O O O O O O O O O Hf O O Hf O O O O Hf O Hf Hf O O O O Hf O Hf O O Hf O O O Hf Hf O O Hf Hf Hf Hf O Hf Hf O O Hf O O Sn O O O Sn O Sn O O O Sn O O O O O O O Sn Sn O O O O O Sn Sn O O Sn Sn Sn O Sn", "tags": "101000111111111001111000110001010101111100111011101011100000001001110000112112112122122211111222121211211222112211112222212112211111212222212221111111111111111111111111111111111111", "positions_angstrom": [[5.663, 7.726, 11.508], [4.009, 0.845, 5.885], [1.391, 2.734, 12.513], [4.506, 9.771, 6.0], [3.148, 3.468, 6.352], [2.521, 4.906, 6.948], [3.41, 5.035, 9.92], [9.228, 2.949, 9.334], [5.867, 8.317, 14.326], [9.089, 6.437, 12.433], [7.696, 1.156, 12.078], [10.312, 6.491, 16.116], [2.444, 5.978, 10.831], [8.989, 9.171, 12.709], [4.784, 9.484, 14.074], [4.399, 2.02, 8.245], [7.486, 9.611, 6.191], [4.242, 2.21, 9.915], [3.306, 8.786, 14.046], [3.431, 1.007, 10.763], [2.498, 1.367, 15.146], [7.993, 0.663, 6.05], [10.472, 0.589, 6.434], [8.596, 8.468, 5.777], [6.386, 6.891, 14.763], [7.311, 5.946, 10.747], [9.773, 7.464, 6.333], [3.448, 8.718, 5.288], [9.188, 4.302, 8.462], [0.862, 1.836, 11.29], [3.411, 1.947, 6.947], [7.707, 5.516, 12.267], [0.634, 7.739, 5.443], [9.002, 0.338, 12.7], [2.069, 1.305, 7.605], [2.018, 0.983, 10.429], [0.849, 7.754, 12.148], [9.701, 7.897, 11.95], [2.05, 7.556, 11.022], [7.92, 3.023, 10.193], [2.666, 6.396, 6.24], [0.243, 10.16, 8.83], [9.473, 8.268, 10.375], [3.244, 3.462, 10.212], [9.138, 0.871, 14.194], [9.349, 5.873, 6.26], [5.533, 9.778, 9.958], [4.823, 9.106, 11.278], [1.452, 7.965, 9.602], [8.902, 1.745, 8.328], [5.593, 2.339, 10.842], [9.834, 4.478, 6.973], [4.906, 5.392, 10.367], [7.107, 2.556, 11.464], [0.089, 2.762, 10.185], [1.863, 9.152, 7.129], [10.144, 7.732, 7.909], [6.03, 9.548, 5.418], [9.42, 3.087, 6.168], [0.948, 4.583, 7.122], [9.185, 1.55, 6.728], [3.348, 5.159, 8.306], [5.909, 6.632, 10.346], [7.209, 9.273, 7.754], [2.166, 7.961, 6.014], [7.467, 3.88, 12.429], [0.036, 8.585, 9.195], [2.846, 4.502, 14.645], [1.078, 0.036, 7.49], [4.611, 9.432, 7.597], [5.838, 8.989, 8.552], [5.655, 7.423, 8.94], [10.016, 4.732, 18.037], [3.392, 6.509, 19.879], [1.577, 4.704, 25.449], [0.571, 2.857, 19.949], [8.311, 1.198, 21.658], [4.016, 1.195, 25.499], [9.746, 1.265, 20.134], [0.322, 8.394, 17.999], [1.612, 2.957, 23.492], [8.787, 6.336, 20.074], [1.576, 1.204, 25.446], [6.828, 8.198, 25.45], [8.242, 10.311, 19.535], [5.453, 4.698, 23.976], [0.205, 4.701, 23.974], [8.121, 6.447, 25.074], [0.489, 4.738, 21.766], [7.134, 2.922, 21.364], [5.661, 9.969, 19.935], [1.926, 6.456, 21.392], [8.121, 2.448, 16.713], [4.018, 4.697, 25.5], [5.453, 1.196, 23.977], [9.266, 1.2, 25.502], [-0.014, 0.864, 17.838], [1.614, 9.949, 23.492], [5.745, 0.959, 17.819], [9.269, 4.699, 25.499], [0.491, 1.183, 21.864], [0.455, 8.117, 21.725], [9.585, 2.952, 23.684], [2.568, 6.838, 16.482], [8.259, 8.368, 21.352], [8.12, 9.947, 25.075], [9.59, 9.952, 23.686], [4.336, 2.947, 23.686], [7.097, 10.047, 21.403], [3.004, 4.761, 21.665], [6.863, 6.45, 23.49], [9.588, 6.449, 23.68], [3.076, 8.199, 21.751], [4.46, 4.777, 20.136], [5.754, 8.193, 21.839], [9.737, 4.524, 20.068], [8.118, 2.949, 25.076], [4.338, 9.946, 23.684], [6.864, 9.943, 23.493], [6.828, 4.701, 25.446], [1.578, 8.198, 25.443], [4.396, 1.277, 19.871], [1.614, 6.446, 23.487], [9.745, 8.082, 19.902], [0.744, 6.45, 19.672], [4.338, 6.447, 23.683], [0.202, 1.202, 23.976], [5.708, 1.292, 21.756], [3.0, 1.045, 21.344], [5.735, 4.678, 21.757], [1.866, 9.85, 21.448], [1.929, 2.947, 21.395], [9.27, 8.197, 25.496], [7.395, 4.794, 17.594], [0.205, 8.198, 23.971], [5.456, 8.196, 23.976], [2.869, 6.446, 25.072], [2.868, 2.948, 25.075], [4.018, 8.196, 25.5], [7.282, 6.452, 21.431], [2.87, 9.945, 25.074], [6.862, 2.947, 23.494], [6.825, 1.198, 25.446], [4.502, 8.175, 20.183], [10.301, 0.716, 11.795], [3.438, 3.062, 20.004], [1.062, 6.022, 17.666], [5.104, 0.097, 15.184], [8.509, 2.883, 19.754], [0.197, 9.197, 15.336], [9.506, 1.139, 16.08], [5.482, 8.309, 17.968], [6.414, 6.526, 17.737], [2.79, 9.696, 16.715], [0.447, 10.012, 19.973], [7.596, 7.132, 15.856], [9.075, 4.501, 16.122], [3.074, 1.184, 18.258], [2.261, 4.47, 17.604], [8.263, 9.99, 16.534], [6.02, 6.523, 19.86], [2.969, 9.493, 19.623], [8.25, 4.589, 21.634], [10.535, 2.873, 15.534], [3.748, 4.912, 16.372], [3.955, 1.075, 16.425], [8.149, 7.948, 18.233], [4.882, 5.111, 18.09], [4.792, 3.012, 16.436], [3.296, 8.556, 11.206], [5.358, 6.101, 15.774], [6.918, 9.767, 18.068], [1.581, 10.162, 18.202], [5.024, 10.043, 12.571], [6.775, 6.011, 13.495], [2.008, 8.42, 15.416], [6.442, 3.001, 17.632], [9.307, 8.204, 16.461], [5.874, 2.934, 19.62], [1.688, 2.954, 14.428]]}, "run_times": ["melt and quench of 2 cells with the learned potential PET-MAD, 64 runs (180 atoms): 2,368 to 6,278 s each on 4 vCPUs (AMD EPYC, Intel Xeon).", "r²SCAN relaxation, 126 runs (180 atoms): 95 to 953 s each on 16 vCPUs (AMD EPYC, Intel Xeon).", "HSE06 single point, 4 runs (180 atoms): 495 to 912 s each on 16 vCPUs (AMD EPYC, Intel Xeon)."]}